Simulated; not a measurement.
{"formula": "Cu2O", "space_group": "Pn-3m", "property": "self-trapping of a carrier as a small polaron", "of": {"carrier": "hole"}, "method": {"name": "r²SCAN supercell at one k-point, searched from several distortions in PBEsol, with the carrier's self-interaction avoided by taking its energy from an orbital of the distorted, neutral cell and its forces from a run with a twentieth of it", "program": "VASP 6.6.1, with our DFT code for the permittivities", "known_error": "In 34 cases in oxides and halides, of which only three were free holes, it agreed with measurement on whether a carrier traps itself."}, "notes": ["The supercell has 54 atoms, and its images lie 9.5 Å apart. In that cell, at one mean-value k-point, away from Γ, VASP relaxed three starting distortions with PBEsol, in which none bound the hole, and then the likeliest of them with r²SCAN. In r²SCAN, at that k-point, the undistorted cell's highest filled orbital is 87% on Cu and 13% on O, counting only what lies within spheres about the atoms.", "A starting distortion around a single atom was calculated for Cu and O.", "The remaining notes are on the crystal's structure and ground state.", "r²SCAN binds monovalent Cu in oxides too weakly against divalent Cu and the metal, by about 0.1 eV for each Cu atom in our test against measurement. So it makes Cu₂O unstable against CuO and Cu, though the real one is stable.", "r²SCAN puts Cu's and Ag's filled d levels too high, so such a compound's gap is typically 0.8 to 1.5 eV too narrow, and can close."], "values": {"trapping_energy_eV": 0.0}, "structure": {"origin_choice": 2, "cell": {"a": 4.246}, "sites": [["Cu", "4b", 0, 0, 0], ["O", "2a", 0.25, 0.25, 0.25]], "relaxed_in": "r²SCAN", "starting_structure": "a measured one from the Crystallography Open Database"}, "ground_state": {"method": "r²SCAN", "program": "our DFT code", "energy_above_hull_meV_per_atom": 27, "magnetic_order": "none"}, "notes_on_the_results": {"notes": ["No self-trapped hole was found. From the likeliest starting structure it spread too far to count as localised in both functionals, even when the forces that it exerts on the atoms were artificially increased. So the trapping energy is given as 0. A large polaron, wider than the cell, isn't ruled out."]}, "run_times": {"this_property": ["Our DFT code, r²SCAN single point (6 atoms, 108 k-points): 4 s on 4 vCPUs (AMD EPYC).", "Our DFT code, r²SCAN DFPT Γ-point phonons, permittivity and Born charges with their ground state (6 atoms, 500 k-points, 500-point k-mesh for the density and further k-points of its own for the field's response): 13 s on 16 vCPUs (AMD EPYC)."]}}